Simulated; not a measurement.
{"formula": "AgAlTe2", "space_group": "I-42d", "property": "vacancy", "of": {"defect": "Ag vacancy", "charge": 0}, "method": {"name": "r²SCAN+rVV10 supercell, relaxed in a fixed cell", "program": "dft", "known_error": "In 25 pure metals the vacancy's energy was 0.3 eV from the measured one on average and up to 1.1 eV off, and five vacancies other than O's in compounds with a gap were 0.2 to 1.1 eV too low; no alloy or metallic compound was checked, and of magnetic compounds only two oxides, whose O vacancies were 0.3 and 0.9 eV too high."}, "notes": ["It is in a supercell of 64 atoms that repeats every 12.7 Å.", "In the compound the chemical potential of Ag is at most its element's, and wherever it is lower, the vacancy costs less by as much.", "This functional tends to spread holes that may really be localised, with a distortion and a deep level, and no starting structure was made to localise one.", "Only the neutral defect was calculated, though in a crystal with a gap a charged one may cost less.", "The values leave out spin–orbit coupling.", "The remaining notes are on the crystal's structure and ground state.", "r²SCAN+rVV10 puts Cu's and Ag's filled d levels too high, so such a compound's gap is typically 0.6 to 1.1 eV too narrow, and can close.", "With spin–orbit coupling a gap in r²SCAN+rVV10 is usually too narrow, so it needn't be nearer the real one than the gap without."], "caution": "Some of these results are doubtful; see the notes after them.", "structure": {"cell": {"a": 6.344, "c": 12.019}, "sites": [["Ag", "4a", 0, 0, 0], ["Al", "4b", 0, 0, 0.5], ["Te", "8d", 0.2706, 0.25, 0.125]], "relaxed_in": "r²SCAN+rVV10", "starting_structure": "a measured one from the Crystallography Open Database"}, "values": {"formation_energy_with_its_atom_put_in_its_element_eV": 0.58, "the_same_with_no_atom_moved_eV": 0.89, "element_as": "fcc Ag (space group Fm-3m)", "change_of_net_moment_muB": null}, "ground_state": {"method": "r²SCAN+rVV10", "program": "dft", "energy_above_hull_meV_per_atom": 0, "magnetic_order": "none"}, "notes_on_the_results": {"notes": ["Relaxing moves the nearest atoms: 4 Te by 0.22 Å inwards on average.", "It has no moment in this cell, where both spins share an odd number of electrons equally, though a lone vacancy would have at least one unpaired. The crystal's gap in r²SCAN+rVV10 is 1.71 eV, and the vacancy leaves 1.0 holes in the valence band or near it. Electrons or holes crowd the band of so small a cell, and an estimate of that, 0.14 eV, has been taken off the energy. Even so, the vacancy's energy can lie 0.5 eV from a lone one's.", "A learned potential (PET-OMat) gave DFT its first guess, and found no other low minimum by pushing the atoms around this vacancy."]}, "run_times": {"this_property": ["The learned potential PET-OMat, relaxations of a supercell with a vacancy (63 atoms, 1 defect position): 40 s on 16 vCPUs (AMD EPYC).", "r²SCAN+rVV10 relaxation in a fixed cell, 2 runs (9 k-points, 4 steps): 42 s (64 atoms) and 44 s (63 atoms) on 16 vCPUs (AMD EPYC).", "r²SCAN+rVV10 single point, 4 runs (63 atoms): from 20 s (9 k-points) to 66 s (9 k-points, spin-polarised) on 16 vCPUs (AMD EPYC), summing to 3.0 min.", "r²SCAN+rVV10 single point, 2 runs (8 atoms): 10 s (128 k-points) and 12 s (72 k-points) on 4 vCPUs (AMD EPYC).", "Together these used 83 vCPU-minutes.", "Its runs, timed or not, include those on the perfect crystal, but not any shared ones behind its element's energy."]}}